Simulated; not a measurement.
{"step": "AlF2* → AlF* + F*", "face": "Ni₂Al₃(10-11)", "about": "Part of a network of reactions for the thermal atomic layer deposition of Ni2Al3 on itself. The slab was cut from the crystal at rev-vdW-DF2's lattice (a = 4.023, c = 4.895 Å), and is 8.5 Å thick, with its lowest 56% of atoms held and Al outermost. In rev-vdW-DF2 it had the lowest surface energy of 27 endings of 9 low-index faces that aren't polar, each in its smallest cell, at chemical potentials midway between those of the film's equilibria with its two neighbouring solids. In rev-vdW-DF2's tests of this slab with Cl, CO and an adatom, a finer k-mesh than the energies' moved an energy of adsorption by up to 0.01 eV (0.9%), a wider cell (where the site was the same) by 0.01 eV (0.9%), and more held layers by 0.04 eV (2.9%), where the percentages are of those energies' mean size.", "method": "Plane-wave PAW DFT in our DFT code. rev-vdW-DF2 made the structures and vibrations, from starts that learned potentials proposed, and r²SCAN+rVV10, optB88-vdW and RPBE are single points on those structures. optB88-vdW is close kin to rev-vdW-DF2, so their agreement shows little, and RPBE has no dispersion, so it binds large fragments too weakly. A star marks what is adsorbed. Each fragment is alone in its cell on a clean face, where a film that grows is crowded and rough. Energies are electronic, with no zero-point energy unless they say so. The slab is Al60Ni30, with its lowest 50 atoms held, in a cell of 1.21 nm² by 25 Å, with a dipole correction. Its k-mesh is 2×2 shifted for structures and 3×3 for energies, which are extrapolated from a Gaussian smearing of 0.2 eV. Each energy had a search for lower electronic states. rev-vdW-DF2's also tested for a magnet, and the other methods have spin only where it found one. Wavenumbers are with the slab held still, so by the reduced mass the stretch of a bond to one of its atoms is too low, by up to about half where that atom is much the lighter. Reactants and products are each at their lowest found, and apart, from runs that aren't among those timed here. Atoms count as bonded within 1.22 times the sum of their covalent radii plus 0.1 Å, and hollows of different stacking aren't told apart.", "search": "The learned potential PET-MAD began 18 scans and 40 guesses with the bonds half made, and refined the lowest, which it also tried at 24 other places. Another learned potential climbed from 32 copies of the lowest tops. DFT tried 3 of the lowest paths, and a lower one may exist. Moves between sites and conformers are taken to be faster than the step. One calculator jumped between all these structures, which is the likely cause of any warning on its trajectory's energy.", "known_errors": ["Against 15 barriers of small molecules on Ru, Rh, Ir and NiAl, derived from measurements (three are those of functionals that match molecular beams, one of them RPBE), the mean absolute error was 0.41 eV (46% of the mean size) in rev-vdW-DF2, 0.50 (55%) in r²SCAN+rVV10, 0.35 (39%) in optB88-vdW and 0.16 (18%) in RPBE. On average rev-vdW-DF2 put the 7 from the gas 0.56 eV (77%) too low, the 5 splittings on the surface 0.29 eV (31%) too low and the 3 recombinations 0.28 eV (22%) too high. In rev-vdW-DF2, 29 differences between them of over 0.2 eV (0.87 on average) were 58% off, and 86% had the right sign. So rev-vdW-DF2 missed our pass mark (0.2 eV and 25%, with differences under 50% off and 85% right in sign). RPBE met it. Trends between faces are barely tested. No measured case had a halogen, a precursor or a large ligand, or was on Mo or a silicide.", "In all 26 whole reactions that were checked against tabulated enthalpies (of metal halides, carbonyls and RuO₄), all four methods put the way from the gaseous precursor to the film too far uphill, by a mean 1.6 to 1.9 eV a molecule (47% to 57% of the mean size). Their spread doesn't show this error, and how it's shared among the steps is unknown.", "A random 162 steps were searched again on PET-MAD alone, about three times as hard and from another seed. In rev-vdW-DF2 its top was over 0.1 eV lower (about 14% of a typical barrier) in 24, and that much higher in 11. Only 10 of the lower ones were converged saddles that lead to the products, and those were at most 0.5 eV lower.", "As a test of the program alone, VASP made r²SCAN+rVV10 single points on the same structures for 1099 steps of smaller fragments without spin. Its barriers differed from our DFT code's by a mean 0.004 eV (0.6% of their mean size), and by at most 0.03."], "outcome": "The top is a saddle that was converged on DFT's forces, with a negative curvature along its mode. DFT relaxations from its two sides gave the structures before and after it. Those could stop at 0.05 eV/Å, so either may be a shelf and no true minimum.", "top_above_the_reactants_eV": {"rev-vdW-DF2": 0.44, "r²SCAN+rVV10": 0.44, "optB88-vdW": 0.43, "RPBE": 0.4, "range": "0.04 eV, 9% of their mean size (0.01 eV without RPBE)"}, "reaction_energy_eV": {"rev-vdW-DF2": -0.25, "r²SCAN+rVV10": -0.27, "optB88-vdW": -0.23, "RPBE": -0.39, "range": "0.16 eV, 56% of their mean size (0.04 eV without RPBE)", "signs": "agree"}, "rates": {"about": "By transition-state theory, at kT/h over the highest in free energy of the top and the two sides, with no tunnelling, diffusion or count of equivalent paths. Where two fragments meet, a constant is per site, and is to be multiplied by both coverages. The adsorbate's atoms vibrate harmonically on a rigid slab, with imaginary modes and those under 50 cm⁻¹ raised to that, which understates the entropy of what is loosely bound.", "°C": [200, 300, 400], "forward": {"rev-vdW-DF2_zero_point_change_to_the_top_eV": -0.01, "rev-vdW-DF2_prefactor_over_the_top_at_300_°C_per_s": "4.3e+12", "log10_rate_constant_per_s": {"rev-vdW-DF2": [8.1, 8.9, 9.5], "r²SCAN+rVV10": [8.1, 8.9, 9.4], "optB88-vdW": [8.2, 9.0, 9.5], "RPBE": [8.5, 9.2, 9.7], "range": [0.4, 0.3, 0.3], "range_without_RPBE": [0.1, 0.1, 0.1]}}, "backward": {"rev-vdW-DF2_zero_point_change_to_the_top_eV": 0.0, "rev-vdW-DF2_prefactor_over_the_top_at_300_°C_per_s": "4.3e+12", "log10_rate_constant_per_s": {"rev-vdW-DF2": [5.3, 6.6, 7.5], "r²SCAN+rVV10": [5.1, 6.4, 7.4], "optB88-vdW": [5.6, 6.8, 7.7], "RPBE": [4.2, 5.7, 6.7], "range": [1.4, 1.1, 1.0], "range_without_RPBE": [0.5, 0.4, 0.3]}}}, "in_rev-vdW-DF2": {"apart": {"AlF2*": "Al to 3 Al; F to 1 Al", "AlF*": "Al to 4 Al", "F*": "F to 2 Al"}, "along_the_path": {"before": {"eV_against_the_top_on_the_structures_mesh": -0.33, "parting_Al1–F2_Å": 1.88, "bonded": "Al to 4 Al; F to 1 Al"}, "top": {"eV_against_the_top_on_the_structures_mesh": 0.0, "parting_Al1–F2_Å": 3.16, "bonded": "Al to 4 Al; F to 1 Al"}, "after": {"eV_against_the_top_on_the_structures_mesh": -0.25, "parting_Al1–F2_Å": 3.54, "bonded": "Al to 4 Al; F to 2 Al"}}, "at_the_top": {"bonds_to_the_slab_Å": {"Al1–Al(s)": [2.51, 2.67, 2.67, 2.83], "F2–Al(s)": [1.74]}, "own_bonds_Å": {"Al1–F3": 1.67}, "bader_charge_e": "not given, as its basins were doubtful", "work_function_eV": {"clean": 3.87, "with_it": 4.8}, "largest_move_of_a_slab_atom_Å": 0.4, "wavenumbers_cm-1": "64i 75 88 126 157 176 226 491 797", "structure_Å": "Al1 0.00 0.00 1.91; F2 1.27 2.88 1.72; F3 0.14 0.26 3.55; Al(s) -1.48 1.19 0.03; Al(s) 1.79 -0.74 0.07; Al(s) 1.16 1.96 0.24; Al(s) -0.92 -1.59 0.20"}}, "run_times": ["a search for a fragment's poses with the learned potential PET-MAD (93 atoms): 754 s on 16 vCPUs (Intel Xeon).", "a search for a step's saddles with the learned potential PET-MAD (93 atoms): 1,393 s on 16 vCPUs (AMD EPYC).", "rev-vdW-DF2 search for a saddle and its ends in our DFT code, with the learned potential PET-MAD choosing the steps, 2 runs (93 atoms): 662 to 793 s each on 16 vCPUs (AMD EPYC, Intel Xeon).", "rev-vdW-DF2 relaxation of a slab in our DFT code (90 atoms): 31 s on 16 vCPUs (AMD EPYC).", "rev-vdW-DF2 single point on a slab in our DFT code, with a search for lower electronic states, 3 runs (90 to 93 atoms): 43 to 650 s each on 16 vCPUs (Intel Xeon).", "r²SCAN+rVV10 single point on a slab in our DFT code, with a search for lower electronic states, 2 runs (90 to 93 atoms): 135 s each on 16 vCPUs (AMD EPYC).", "optB88-vdW single point on a slab in our DFT code, with a search for lower electronic states, 2 runs (90 to 93 atoms): 32 to 87 s each on 16 vCPUs (AMD EPYC, Intel Xeon).", "RPBE single point on a slab in our DFT code, with a search for lower electronic states, 2 runs (90 to 93 atoms): 32 to 42 s each on 16 vCPUs (AMD EPYC).", "searches for saddles and their ends with a learned potential, and not DFT (93 atoms): 16 s on one shared H100.", "rev-vdW-DF2 force constants of an adsorbate by finite differences in our DFT code (93 atoms): 203 s on 16 vCPUs (AMD EPYC)."]}